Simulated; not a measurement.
{"formula": "MgGeO3", "space_group": "R-3", "property": "point defect", "of": {"defect": "interstitial O"}, "method": {"name": "r²SCAN supercell at one k-point, searched from several starting structures in PBEsol, relaxed in VASP, given its energies by single points in our DFT code, corrected for its size, and set against HSE06's band edges", "program": "VASP 6.6.1 for the supercells' structures, with our DFT code for their energies, our DFT code for the band edges and the permittivity, and pydefect 0.10.1 for the correction", "known_error": "This sort of defect wasn't checked systematically, but donors' levels deeper than 0.1 eV were 0.4 eV from measured ones on average, and anion vacancies' 0.6 eV; formation energies were 0.5 eV off for Schottky and Frenkel pairs, nearly all in halides, and a like calculation of neutral oxygen vacancies was 0.8 eV off. All those tests but the oxygen vacancies' had VASP's energies for the supercells, and not our DFT code's. The cells weren't relaxed again in our DFT code, which would usually change the energies only slightly. A capture's relaxation and emission peak are more sensitive to that."}, "notes": ["O₂ is taken as no richer than at 1000 K and 1 bar, and all else is at 0 K.", "The remaining notes are on the crystal's structure and ground state.", "The measured crystal that matches it was made under high pressure, and may be only metastable at normal pressure.", "A real form can lie above another if it is made at high pressure or temperature. DFT can also misrank two forms, as r²SCAN puts rutile above anatase, and hcp Co above bcc.", "The gap in r²SCAN is typically 20 to 30% too narrow, by our tests."], "caution": "Some of these results are doubtful; see the notes after them.", "structure": {"cell": {"a": 4.943, "c": 13.749}, "sites": [["Mg", "6c", 0, 0, 0.1415], ["Ge", "6c", 0, 0, 0.3463], ["O", "18f", 0.0175, 0.3759, 0.9227]], "relaxed_in": "r²SCAN", "starting_structure": "a measured one from the Crystallography Open Database"}, "values": {"host_band_gap_eV": 5.94, "stable_charges": [2, 1, 0, -2], "further_charges_may_be_stable": true, "transition_levels": [{"charges": "+2/+1", "above_valence_band_eV": 0.65, "below_conduction_band_eV": 5.29}, {"charges": "+1/0", "above_valence_band_eV": 1.74, "below_conduction_band_eV": 4.2}, {"charges": "0/-2", "above_valence_band_eV": 4.3, "below_conduction_band_eV": 1.63}], "formation_energy_with_fermi_level_at_valence_band_top_eV": {"+2": 1.63, "+1": 2.28, "0": 4.02, "-1": 8.38, "-2": 12.62}, "formation_energy_with_fermi_level_in_mid_gap_eV": 4.02, "growth_for_these_energies": {"favours_the_defect": "most", "chemical_potentials_from_elements_at_0_K_eV": {"O": -1.1}, "in_equilibrium_with": ["O₂ gas at 1000 K and 1 bar"]}, "opposite_growth": {"chemical_potentials_from_elements_at_0_K_eV": {"O": -2.73}, "in_equilibrium_with": ["elemental Ge", "solid GeO₂ from the Materials Project"], "adds_to_formation_energy_eV": 1.63}, "unpaired_electrons": {"+2": 0, "+1": 1, "0": 0, "-2": 0}, "capture_of_a_carrier": {"charge_before": 1, "captures": "electron", "zero_phonon_line_eV": 4.2, "relaxation_energy_eV": 1.24, "mean_phonon_energy_meV": 86, "huang_rhys_factor": 14.4, "classical_barrier_to_nonradiative_capture_eV": 1.77, "emission_peak_if_radiative_eV": 2.96, "emission_width_at_300_K_eV": 0.8}}, "ground_state": {"method": "r²SCAN", "program": "our DFT code", "energy_above_hull_meV_per_atom": 9, "magnetic_order": "none"}, "notes_on_the_results": {"notes": ["Charges from +2 to −2 were calculated, in a supercell of 80 atoms whose images lie 9.9 Å apart. There, at one mean-value k-point, away from Γ, VASP relaxed 20 defect structures with PBEsol, and then, with r²SCAN, the best at each charge that the defect held. A relaxation stops, often at its first step in the second functional, once it is predicted to gain under 4 meV more in the first or 8 meV in the second, and that gain is counted. One that runs out of steps may have up to 50 meV left. The size correction (after Kumagai and Oba) uses a static permittivity of 10.2.", "Aligned by the mean electrostatic potential, HSE06's valence-band top lies 0.83 eV below r²SCAN's, and its conduction-band bottom 0.27 eV above r²SCAN's, whose gap is 4.84 eV with the supercell's settings. Unless it is said below, a deep level stays put while those edges move, so its depth changes by that edge's shift.", "The formation energies and levels are from single points in our DFT code with r²SCAN, at the same k-point, on the structures that VASP relaxed: the perfect cell's and the defect's at charges of +2, +1, 0, −1 and −2. The elements' energies are our DFT code's too, as the chemical potentials are. The structures, the spins, the orbitals that decide which states count and the relaxation that follows a capture are VASP's. So are r²SCAN's own gap and band edges above, and the energy by which the perfect crystal traps a carrier, which therefore compares only roughly with the energies here.", "The level (0/−2) takes more than one electron at once, but there the charge −1 lies 0.06 eV higher, so near that a negative U isn't shown.", "At a charge of −2, it has 2 Ge at 1.92 to 2.04 Å, 2 Mg at 2.10 Å and 3 O at 2.25 to 2.34 Å, and one O atom has moved 1.0 Å away from it. At a charge of 0, it has 1 O at 1.48 Å, and one O atom has moved 0.7 Å away from it. At a charge of +1, with one unpaired electron and 68% of the atoms' spin on two O, it has 1 O at 1.35 Å. At a charge of +2, it has 2 O at 1.45 to 1.50 Å.", "From its element at 0 K, whatever else that would form, it costs 1.10 eV less.", "At a charge of +1 the defect can capture an electron from the conduction-band bottom, which frees 4.20 eV. The atoms then move, and give 1.24 eV to phonons, so the emission peaks at 2.96 eV. Of that relaxation, 0.43 eV is the correction for the cell's size, mostly for the ions' polarisation beyond it. The motion and its forces are only those within the cell. By the forces that set off that motion, the phonons' mean energy is 86 meV, and so the Huang–Rhys factor is 14. That makes the band 0.77 eV wide at half its height in the cold, and 0.80 eV at 300 K. The two states' parabolas cross 1.8 eV up, which is the classical barrier to capture without light. Any error in HSE06's gap passes into these energies. Stiff modes rule the phonons' mean energy, so the Huang–Rhys factor is a lower bound. In our tests in GaN, this method's emission peaks were 0.15 to 0.9 eV too low.", "The level (+2/+1) lies inside r²SCAN's own valence band, and would leave the gap if it moved with that edge to HSE06's. By this method, the last hole at a charge of +2 is bound hardly more deeply, if at all, than one that traps itself in the perfect crystal, which gains 0.81 eV with its self-interaction avoided. So it may belong or pass to the host, and that charge may not be stable. Each charge's spin was chosen at a k-point that splits degenerate levels, and in PBEsol unless another came close there, so a higher one may be the true one. Only its likeliest places were calculated, so a lower one may have been missed. Only the nearest neighbours are listed, so longer bonds may be left out. HSE06 often makes so wide a gap too narrow, by a few tenths of an eV or, in the widest, by over 2 eV, so levels may lie further from one edge or both than is given, and one just inside the true gap may be missed. The edges' error also passes into the formation energies of charged states, and of those with a shallow or localised carrier.", "The remaining notes are on the crystal's structure and ground state.", "The crystal lies 9 meV per atom above another structure of this formula, a measured one (COD 9000963) in space group C2/c."]}, "run_times": {"this_property": ["Our DFT code, r²SCAN single point, 7 runs: from 6 s (10 atoms, 100 k-points) to 39 s (81 atoms, 1 k-point, spin-polarised, charged cell) on 4 vCPUs, summing to 2.8 min.", "Our DFT code, HSE06 single point with band energies (10 atoms, 4×4×4 k-mesh, bands at 2 k-points): 13 s on 16 vCPUs (AMD EPYC).", "Our DFT code, r²SCAN single point with band energies (10 atoms, 6×6×6 k-mesh, bands at 4 k-points): 7 s on 4 vCPUs (AMD EPYC).", "Our DFT code, r²SCAN DFPT Γ-point phonons, permittivity and Born charges with their ground state (10 atoms, 100 k-points, further k-points of its own for the field's response): 8 s on 16 vCPUs (AMD EPYC).", "pydefect, finite-size charge corrections, 21 runs: 2 to 3 s each on 4 vCPUs (AMD EPYC), summing to 55 s.", "Its runs, timed or not, include those on the perfect crystal, and any on an element, but not those behind its hull of competing phases."]}}